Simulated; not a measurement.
{"formula": "K2Fe(TeO4)2·2H2O", "space_group": "P-1", "property": "Mössbauer parameters", "of": {"nucleus": "57Fe"}, "method": {"name": "r²SCAN", "program": "dft", "known_error": ""}, "notes": ["The parameters are for atoms at rest. Velocities are for the γ ray of 14.41 keV. They are calculated without the U, on the structure and in the magnetic order that r²SCAN+U gave. The splitting has the sign of eQVzz, for the excited level's tabulated quadrupole moment Q of +160 mb (Stone, IAEA, INDC(NDS)-0833, 2021).", "The isomer shift is against α-iron, at room temperature, from the density at the nucleus by a straight line that is fitted to the measured shifts of 37 sites. It puts iron(III) oxides about 0.1 mm/s too high, and high-spin iron(II) salts as much too low. A negative field opposes the moment. The field isn't given as a value for a crystal with a gap, or with O, S, F, Cl or Br, since in high-spin iron(III) salts the functional gives only about 55% of the measured one, and in high-spin iron(II) salts the orbital and dipolar parts, which are left out, can cancel most of it.", "Spin–orbit coupling is left out, which can move the gradients at and beside Te. In our tests it moved some heavy elements' by next to nothing, and Bi's in Bi₂Se₃ by over half.", "The gradients are those of the magnetic state, whose order, uneven filling of the orbitals or slight distortion can give a site a gradient or an asymmetry that the structure's symmetry forbids.", "The remaining notes are on the crystal's structure and ground state.", "In our tests on oxides, the gap in r²SCAN with a U missed measured ones by 0.5 eV on average, and was about as often too wide as too narrow.", "r²SCAN+U can choose the wrong magnetic order, or give one to a crystal that really has none."], "caution": "The crystal's structure or ground state is in some doubt; see the notes after the results.", "values": {"sites": {"Fe": {"isomer_shift_mm_per_s": 1.06, "quadrupole_splitting_mm_per_s": 2.55, "Vzz_1e21_V_per_m2": 15.1, "asymmetry": 0.28, "Vzz_axis": "at 18° to its shortest bond (to O)", "contact_hyperfine_field_T": null, "spin_moment_in_atomic_sphere_μB": 3.51}}}, "structure": {"cell": {"a": 5.889, "b": 6.594, "c": 7.768, "alpha": 113.96, "beta": 96.53, "gamma": 104.2}, "sites": [["K", "2i", 0.2966, 0.6898, 0.2426], ["Fe", "1a", 0, 0, 0], ["H", "2i", 0.1235, 0.0143, 0.6934], ["H", "2i", 0.14, 0.1435, 0.3891], ["Te", "2i", 0.3549, 0.6932, 0.7545], ["O", "2i", 0.0358, 0.9943, 0.2791], ["O", "2i", 0.1134, 0.7047, 0.8863], ["O", "2i", 0.2976, 0.3885, 0.589], ["O", "2i", 0.366, 0.2201, 0.0646], ["O", "2i", 0.3658, 0.8805, 0.635]], "relaxed_in": "r²SCAN+U (U = 2.5 eV on Fe)", "starting_structure": "a calculated one from the Open Quantum Materials Database"}, "ground_state": {"method": "r²SCAN+U", "program": "dft", "energy_above_hull_meV_per_atom": 98, "magnetic_order": "antiferromagnetic"}, "notes_on_the_results": {"notes": ["At Fe the calculation gives a contact hyperfine field of −26.9 T.", "By Löwdin's projections, Fe's d orbitals hold 6.17 electrons, and dxy + dx²−y² − (dxz + dyz)/2 − dz² is +0.78, with z along the axis of Vzz. These counts move charge from anions to cations, so they compare only between sites with like neighbours, and to about 0.03 electron. A positive imbalance makes Vzz more positive, but uneven p orbitals, which aren't counted, often outweigh it.", "The remaining notes are on the crystal's structure and ground state.", "The electrons with a U may settle in several states, and this is the lowest that a search found in this cell."]}, "run_times": {"this_property": ["r²SCAN single point, 3 runs (38 atoms, spin-polarised): from 82 s (3×3×3 k-mesh) to 2.9 min (80 k-points) on 16 vCPUs (Intel Xeon), summing to 6.7 min.", "r²SCAN single point with electric field gradients (38 atoms, 80 k-points, spin-polarised): 2.3 min on 16 vCPUs (Intel Xeon).", "Together these used 2.4 vCPU-hours."]}}